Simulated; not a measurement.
{"material": "amorphous Si₀.₈Hf₀.₂O₁.₇₁N₀.₁₉ on 3C-SiC", "family": "amorphous insulators on silicon, germanium and other cubic channels", "design": {"channel": "3C-SiC", "host": "Si", "guest": "Hf", "share": 0.2, "nitrogen": 0.1}, "what": "one cell of amorphous Si₀.₈Hf₀.₂O₁.₇₁N₀.₁₉", "formula": "Hf8N8O68Si32", "method": "Quenched from the melt with the learned potential PET-MAD, which also gave the vibrations, and relaxed with its cell in r²SCAN (our DFT code). The gap with vibrations is from one snapshot, so its difference from the gap at rest is noisy. A gap is at Γ. It passes over one filled level for every 20 anions, and up to as many empty ones that are spread over fewer than ten atoms. The optical permittivity is from r²SCAN in VASP.", "check_against_measurements": {"summary": "This method failed its check, against internal photoemission from one group on 12 channels and photoemission from seven groups on silicon. Between channels, a change in the insulator's conduction edge over the channel's valence edge was 0.68 eV off (root mean square), where 0.5 was allowed and predicting no change gives 0.70. A change of insulator was 0.69 eV off for electrons, against 0.64, and 0.87 for holes, against 0.92. Without silica, both were about twice as far off as predicting no change. Against internal photoemission, the conduction edges of insulators other than silica lay 0.5 eV too low on silicon, on average, and 0.5 eV too high on germanium. Barriers for holes were 0.7 eV too high on average, and Al₂O₃'s and HfO₂'s on silicon 0.9 to 2.3 eV too high. Nine of the alloy channels weren't compared, SiGe among them. The channel's gap, which the barrier for electrons subtracts, is unchecked, as are the density, the permittivity and the bonds.", "properties": {}}, "caveats": ["By our own rule, a cell is partly crystallised if its cations' strongest Bragg peak is over half a perfect crystal's. Glassy ones have 0.15 to 0.4 of it, and some lie between.", "The hybrid's gaps of these glasses can miss those of real films by about 2 eV either way. Silica's is 9.9 eV against a measured 8.9 (Afanas'ev and Stesmans, 2000)."], "quench_ps": 13.8, "partly_crystallised": false, "density_g_cm3": 3.505, "optical_permittivity_zz": 2.566, "gap_ev": {"r2scan": 4.58, "hse06": 5.554, "dielectric_dependent_pbe0": 7.574, "dielectric_dependent_pbe0_with_vibrations": 7.338}, "cations": {"Hf": {"anions_around": 5.5, "median_bond_angstrom": 2.021}, "Si": {"anions_around": 4.0, "median_bond_angstrom": 1.628}}, "largest_force_left_ev_angstrom": 0.06, "structure_from_learned_potential": {"lattice_angstrom": [[11.838, 0.0, 0.0], [0.0, 11.838, 0.0], [0.0, 0.0, 11.838]], "sites_fractional": [["Hf", 0.8242, 0.6746, 0.4769], ["O", 0.2868, 0.1512, 0.0579], ["O", 0.8211, 0.5143, 0.9546], ["O", 0.4236, 0.5777, 0.6316], ["O", 0.3898, 0.4573, 0.4547], ["O", 0.2047, 0.8968, 0.9495], ["Si", 0.0113, 0.7152, 0.1267], ["Hf", 0.5746, 0.4718, 0.1428], ["O", 0.828, 0.3417, 0.4747], ["Si", 0.7133, 0.8568, 0.3634], ["O", 0.5082, 0.6404, 0.8216], ["O", 0.0027, 0.3727, 0.603], ["Si", 0.3252, 0.2591, 0.9863], ["Si", 0.4387, 0.7606, 0.0759], ["O", 0.3669, 0.1956, 0.4692], ["O", 0.7901, 0.3544, 0.6908], ["O", 0.8863, 0.6957, 0.0468], ["Si", 0.1373, 0.0171, 0.3142], ["O", 0.775, 0.131, 0.7178], ["O", 0.4123, 0.9393, 0.5399], ["Si", 0.7497, 0.9773, 0.124], ["Hf", 0.9803, 0.5975, 0.9006], ["O", 0.8671, 0.5815, 0.3514], ["O", 0.007, 0.7322, 0.4598], ["Hf", 0.8366, 0.341, 0.0296], ["Si", 0.193, 0.5315, 0.7521], ["O", 0.1764, 0.3227, 0.463], ["N", 0.8391, 0.8569, 0.4266], ["O", 0.9487, 0.7162, 0.7852], ["O", 0.479, 0.3796, 0.2507], ["O", 0.6731, 0.3204, 0.1266], ["O", 0.9208, 0.2091, 0.0869], ["O", 0.5794, 0.4725, 0.9721], ["O", 0.1095, 0.3702, 0.1965], ["Si", 0.1369, 0.3497, 0.5917], ["Si", 0.3621, 0.4657, 0.5889], ["O", 0.4835, 0.5798, 0.2836], ["O", 0.8887, 0.4223, 0.2016], ["O", 0.3864, 0.7805, 0.6881], ["Si", 0.0175, 0.4593, 0.1511], ["Si", 0.2446, 0.3635, 0.1984], ["O", 0.4152, 0.3574, 0.6492], ["Si", 0.2468, 0.2189, 0.4086], ["O", 0.1806, 0.2401, 0.6663], ["N", 0.6714, 0.7195, 0.3962], ["O", 0.4783, 0.8048, 0.1982], ["Si", 0.5012, 0.1633, 0.8334], ["Hf", 0.3775, 0.0867, 0.1795], ["O", 0.1926, 0.0701, 0.811], ["O", 0.0656, 0.0699, 0.9965], ["Hf", 0.6896, 0.9886, 0.7326], ["Si", 0.96, 0.8287, 0.3552], ["Si", 0.8686, 0.4066, 0.5899], ["Si", 0.5508, 0.9534, 0.9767], ["O", 0.8443, 0.5412, 0.5827], ["Si", 0.7733, 0.6183, 0.0337], ["N", 0.5625, 0.0346, 0.8562], ["O", 0.2841, 0.4757, 0.2649], ["Si", 0.5489, 0.9529, 0.5376], ["Si", 0.9491, 0.8487, 0.7525], ["Si", 0.1826, 0.7862, 0.0284], ["O", 0.1088, 0.8197, 0.1415], ["Si", 0.3962, 0.6545, 0.7434], ["O", 0.0511, 0.07, 0.22], ["O", 0.1628, 0.1133, 0.4105], ["O", 0.8196, 0.8929, 0.7551], ["O", 0.0721, 0.5001, 0.7985], ["O", 0.592, 0.2417, 0.7572], ["O", 0.3925, 0.74, 0.4604], ["N", 0.0714, 0.9136, 0.3912], ["N", 0.219, 0.4656, 0.6275], ["O", 0.6814, 0.9283, 0.0158], ["O", 0.4551, 0.2348, 0.942], ["O", 0.4738, 0.0105, 0.0724], ["O", 0.7105, 0.2207, 0.3246], ["O", 0.2626, 0.9945, 0.2604], ["Si", 0.7964, 0.5094, 0.2634], ["O", 0.0086, 0.8708, 0.6287], ["O", 0.6776, 0.6773, 0.9559], ["Si", 0.4081, 0.4707, 0.3222], ["Si", 0.9809, 0.086, 0.1024], ["O", 0.7737, 0.2741, 0.8935], ["O", 0.7195, 0.9005, 0.233], ["O", 0.6204, 0.8777, 0.6253], ["O", 0.5945, 0.9256, 0.4085], ["O", 0.4885, 0.6308, 0.0569], ["O", 0.5785, 0.0784, 0.5869], ["O", 0.2769, 0.2487, 0.2731], ["O", 0.0377, 0.5882, 0.1857], ["O", 0.2121, 0.8255, 0.5559], ["O", 0.0191, 0.9282, 0.8374], ["O", 0.6965, 0.4394, 0.3293], ["O", 0.5148, 0.1692, 0.2292], ["O", 0.2516, 0.2775, 0.8723], ["Si", 0.2506, 0.1855, 0.7696], ["Si", 0.1206, 0.9921, 0.8992], ["O", 0.996, 0.4323, 0.0189], ["N", 0.7207, 0.5683, 0.1574], ["O", 0.4904, 0.8292, 0.968], ["N", 0.0897, 0.6843, 0.9917], ["Si", 0.6435, 0.2042, 0.2054], ["O", 0.8838, 0.9871, 0.1008], ["Si", 0.3484, 0.8188, 0.5628], ["Si", 0.0826, 0.8399, 0.5188], ["Si", 0.7089, 0.3264, 0.4104], ["Hf", 0.5087, 0.7325, 0.3451], ["N", 0.2806, 0.6152, 0.8118], ["O", 0.3889, 0.1569, 0.7431], ["O", 0.6047, 0.3145, 0.4959], ["O", 0.9376, 0.7727, 0.2357], ["Hf", 0.4896, 0.229, 0.5765], ["O", 0.3069, 0.3635, 0.0745], ["O", 0.3059, 0.7459, 0.0684], ["Si", 0.5619, 0.6044, 0.9387], ["Si", 0.7371, 0.2525, 0.7644], ["O", 0.7058, 0.1052, 0.1383]]}, "structure_after_r2scan": {"lattice_angstrom": [[11.712, 0.008, 0.075], [0.008, 12.064, 0.328], [0.075, 0.328, 11.835]], "sites_fractional": [["Hf", 0.8204, 0.6716, 0.4724], ["O", 0.2863, 0.1496, 0.0656], ["O", 0.8261, 0.5194, 0.9557], ["O", 0.4267, 0.5733, 0.626], ["O", 0.3875, 0.4567, 0.4524], ["O", 0.2063, 0.8957, 0.9448], ["Si", 0.0132, 0.7117, 0.1268], ["Hf", 0.5774, 0.4705, 0.1437], ["O", 0.826, 0.3456, 0.4729], ["Si", 0.7086, 0.8614, 0.3684], ["O", 0.5055, 0.6373, 0.8183], ["O", 0.0009, 0.3737, 0.6], ["Si", 0.3211, 0.2574, 0.9883], ["Si", 0.4445, 0.7572, 0.0733], ["O", 0.3613, 0.194, 0.4773], ["O", 0.7871, 0.3524, 0.6886], ["O", 0.8887, 0.6966, 0.046], ["Si", 0.1387, 0.0208, 0.3174], ["O", 0.7748, 0.1331, 0.7292], ["O", 0.4126, 0.94, 0.5366], ["Si", 0.7512, 0.983, 0.1285], ["Hf", 0.9871, 0.6003, 0.9018], ["O", 0.8585, 0.5787, 0.3504], ["O", 0.008, 0.7316, 0.463], ["Hf", 0.8397, 0.3426, 0.0284], ["Si", 0.1872, 0.5292, 0.7411], ["O", 0.173, 0.3204, 0.4605], ["N", 0.8391, 0.85, 0.4213], ["O", 0.9496, 0.7221, 0.7887], ["O", 0.4782, 0.3756, 0.2513], ["O", 0.6786, 0.3213, 0.1268], ["O", 0.9276, 0.2111, 0.0818], ["O", 0.5831, 0.4739, 0.9733], ["O", 0.1077, 0.3677, 0.2011], ["Si", 0.1357, 0.3511, 0.5877], ["Si", 0.3629, 0.4649, 0.5868], ["O", 0.4855, 0.5721, 0.2813], ["O", 0.8875, 0.4218, 0.2024], ["O", 0.3879, 0.773, 0.6793], ["Si", 0.0181, 0.4587, 0.1525], ["Si", 0.2443, 0.3606, 0.1982], ["O", 0.4144, 0.356, 0.6488], ["Si", 0.2424, 0.2163, 0.4121], ["O", 0.1791, 0.2446, 0.6682], ["N", 0.6629, 0.7258, 0.4026], ["O", 0.4833, 0.7951, 0.1953], ["Si", 0.4998, 0.1664, 0.8381], ["Hf", 0.383, 0.0868, 0.1854], ["O", 0.1911, 0.0712, 0.8085], ["O", 0.0654, 0.0647, 0.9928], ["Hf", 0.6859, 0.9933, 0.7369], ["Si", 0.9621, 0.826, 0.3515], ["Si", 0.8657, 0.4064, 0.5865], ["Si", 0.5533, 0.9573, 0.9836], ["O", 0.8414, 0.5385, 0.5802], ["Si", 0.776, 0.6209, 0.0296], ["N", 0.5603, 0.0398, 0.8617], ["O", 0.2841, 0.471, 0.2585], ["Si", 0.5502, 0.9571, 0.5433], ["Si", 0.947, 0.853, 0.7523], ["Si", 0.1859, 0.7835, 0.0252], ["O", 0.1116, 0.8133, 0.1378], ["Si", 0.3959, 0.6474, 0.7352], ["O", 0.0596, 0.0756, 0.2165], ["O", 0.1577, 0.1121, 0.4136], ["O", 0.8171, 0.8976, 0.7581], ["O", 0.0633, 0.5049, 0.7896], ["O", 0.5914, 0.2447, 0.7601], ["O", 0.3862, 0.7471, 0.4534], ["N", 0.0699, 0.9126, 0.387], ["N", 0.2166, 0.465, 0.6202], ["O", 0.6871, 0.9381, 0.0193], ["O", 0.4528, 0.2355, 0.9438], ["O", 0.4765, 0.007, 0.082], ["O", 0.7153, 0.2211, 0.3271], ["O", 0.2683, 0.9968, 0.2725], ["Si", 0.7956, 0.5087, 0.2609], ["O", 0.0038, 0.8737, 0.6253], ["O", 0.6805, 0.6771, 0.9466], ["Si", 0.4069, 0.4645, 0.3192], ["Si", 0.9856, 0.0882, 0.1012], ["O", 0.7745, 0.2789, 0.8961], ["O", 0.7131, 0.903, 0.2353], ["O", 0.6171, 0.8818, 0.6366], ["O", 0.607, 0.943, 0.4182], ["O", 0.4925, 0.6301, 0.0533], ["O", 0.5752, 0.0792, 0.5948], ["O", 0.2777, 0.2472, 0.2764], ["O", 0.0363, 0.5836, 0.1873], ["O", 0.209, 0.8275, 0.5566], ["O", 0.0185, 0.9293, 0.8337], ["O", 0.6917, 0.4356, 0.3228], ["O", 0.5185, 0.1705, 0.2312], ["O", 0.2454, 0.2732, 0.8749], ["Si", 0.2481, 0.1881, 0.7726], ["Si", 0.1187, 0.9899, 0.8966], ["O", 0.002, 0.4364, 0.0203], ["N", 0.7203, 0.5702, 0.1544], ["O", 0.4983, 0.8345, 0.9694], ["N", 0.0944, 0.6828, 0.9932], ["Si", 0.6494, 0.205, 0.2084], ["O", 0.8877, 0.9914, 0.1105], ["Si", 0.347, 0.821, 0.5568], ["Si", 0.0787, 0.8397, 0.5177], ["Si", 0.7083, 0.3239, 0.4087], ["Hf", 0.5043, 0.7188, 0.343], ["N", 0.276, 0.6066, 0.8004], ["O", 0.388, 0.1611, 0.748], ["O", 0.6013, 0.3097, 0.4933], ["O", 0.9408, 0.7665, 0.2369], ["Hf", 0.4848, 0.2277, 0.5808], ["O", 0.3035, 0.3593, 0.072], ["O", 0.3107, 0.7434, 0.0648], ["Si", 0.5646, 0.6037, 0.9344], ["Si", 0.7366, 0.2526, 0.7695], ["O", 0.7104, 0.1094, 0.1417]]}, "run_times": ["r²SCAN and HSE06 on the channel's crystal in our DFT code (8 atoms): 9 s on 16 vCPUs (AMD EPYC).", "melt, quench and vibrations of the glass with PET-MAD, 6 runs (116 atoms): 3,209 to 3,481 s each on 4 vCPUs (AMD EPYC).", "r²SCAN relaxation of the glass in our DFT code, 6 runs (116 atoms): 228 to 942 s each on 16 vCPUs (AMD EPYC, Intel Xeon).", "levels of the glass in our DFT code, once with HSE06 and twice with dielectric-dependent PBE0, 6 runs (116 atoms): 462 to 1,252 s each on 16 vCPUs (AMD EPYC, Intel Xeon).", "melt and quench of the insulator on the channel with PET-MAD, 10 runs (236 atoms): 994 to 2,784 s each on 16 vCPUs (AMD EPYC).", "r²SCAN relaxation of the stack in our DFT code, 10 runs (236 atoms): 103 to 239 s each on 16 vCPUs (AMD EPYC, Intel Xeon)."]}